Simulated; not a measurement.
{"formula": "MoFeRh2", "space_group": "I4/mmm", "property": "orbital make-up of the electronic states", "method": {"name": "r²SCAN, with Löwdin's projections of the states", "program": "our DFT code", "known_error": "In our tests on 61 crystals, our DFT code and VASP agreed within 0.05 eV on a centre and 1 point on a share nine times in ten, but another choice of orbitals often changes a share by 10 to 60% of itself, and typically moves a centre by 0.1 eV, or by 0.3 for an early metal's d and 0.7 for a metal's p."}, "notes": ["Our DFT code projects the states on free atoms' orbitals, made orthogonal by Löwdin's method, and our own script averages over energy, so counts and shares are approximate.", "A shell's centre is the mean energy of the middle 80% of its filled states, over all its element's atoms, and its marks are the means around their 10% and 90% points. Its count includes its share of the bonds, so a formally empty shell has one too.", "Energies are from the Fermi level, and states are counted down to −12 eV, or −17 for Mo 4d. A shell may have gaps between its marks, so its centre is a mean and needn't be a level. Weight in a distant band can pull a mark far out, and the centre too.", "Densities of states are of both spins, and are converged to about 5%, except beside narrow peaks and in dips. Those at the Fermi level are averaged over about 0.1 eV, so beside a steep edge they take in its tail.", "The rest of the states lies in shells that aren't named, such as most elements' outer s, or in no orbital, as between the atoms. Most metals' empty p shells aren't projected on, so their neighbours' counts and shares take in part of that weight.", "The remaining notes are on the crystal's structure and ground state.", "r²SCAN puts the magnetic metals Cr, Fe and Co too low in energy beside many of their compounds, so one that has been made can seem unstable, most of all where that element is among its competing phases.", "r²SCAN can give a metal moments that are too large, or that the real one lacks, and can choose the wrong order."], "caution": "The crystal's structure or ground state is in some doubt; see the notes after the results.", "values": {"filled_shells": {"Mo 4d": {"electrons_per_atom": 5.2, "centre_eV": -3.02, "lower_mark_eV": -5.4, "upper_mark_eV": -0.7}, "Fe 3d": {"electrons_per_atom": 6.5, "centre_eV": -3.12, "lower_mark_eV": -5.1, "upper_mark_eV": -0.7}, "Rh 4d": {"electrons_per_atom": 8.2, "centre_eV": -3.11, "lower_mark_eV": -5.2, "upper_mark_eV": -1.0}}, "states_at_the_fermi_level_per_eV_per_atom": 0.65, "mean_states_per_eV_per_atom_in_ranges_from_the_fermi_level": {"−1.5 to 0 eV": 1.05, "−0.3 to 0 eV": 0.73, "0 to 0.3 eV": 0.6, "0 to 1.5 eV": 0.94}, "shares_at_the_fermi_level_percent": {"Fe 3d": 31, "Rh 4d": 30, "Mo 4d": 26, "the rest": 13}, "states_at_the_fermi_level_per_eV_per_atom_of_its_element": {"Mo 4d": 0.68, "Fe 3d": 0.81, "Rh 4d": 0.39}}, "structure": {"cell": {"a": 3.846, "c": 7.454}, "sites": [["Mo", "2a", 0, 0, 0], ["Fe", "2b", 0, 0, 0.5], ["Rh", "4d", 0, 0.5, 0.25]], "relaxed_in": "r²SCAN", "starting_structure": "a calculated one from the Alexandria database"}, "ground_state": {"method": "r²SCAN", "program": "our DFT code", "energy_above_hull_meV_per_atom": 62, "magnetic_order": "ferromagnetic", "kind_of_order_is_decided_in_this_method": false}, "notes_on_the_results": {"notes": ["Within 1.5 eV of the Fermi level the density of states, per eV and atom and averaged over about 0.1 eV, is highest (1.47) at +1.45 eV. Within 1.5 eV of the Fermi level it is lowest (0.53) at +0.45 eV.", "The remaining notes are on the crystal's structure and ground state.", "The magnetic order is undecided, since the lowest states are too close to rank with confidence."]}, "run_times": {"this_property": ["Our DFT code, r²SCAN single point with density of states (4 atoms, 10×10×10 k-mesh, 19×19×19 k-mesh for the density of states, spin-polarised): 20 s on 16 vCPUs (AMD EPYC)."]}}